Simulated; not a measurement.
{"series": "BHF* → BH* + F*, on the clean faces of conductors", "what_changes": "the face", "about": "These values are gathered from the members' own records, and the series may have further members that aren't given here. A pair of members is compared in the methods that have both. The methods disagree on it if two put it in opposite orders, each by more than any stated margin, and it's otherwise too close to tell if one is within that margin. Signs are counted likewise. A percentage is null where the mean size is within the margin. Agreement between methods doesn't show that they're right.", "quantities": [{"quantity": "the reaction's energy, in eV", "methods_and_checks": ["Plane-wave PAW DFT. rev-vdW-DF2 made the structures and vibrations, from starts that learned potentials proposed, and r²SCAN+rVV10, optB88-vdW and RPBE are single points on those structures. optB88-vdW is close kin to rev-vdW-DF2, so their agreement shows little, and RPBE has no dispersion, so it binds large fragments too weakly. A star marks what is adsorbed. Each fragment is alone in its cell on a clean face, where a film that grows is crowded and rough. Energies are electronic, with no zero-point energy unless they say so. Against 9 binding energies of H, O and small molecules on Ru, Rh and Ir, derived from measurements, the mean absolute error was 0.33 eV (29% of the mean size) in rev-vdW-DF2, 0.49 (43%) in r²SCAN+rVV10, 0.33 (29%) in optB88-vdW and 0.29 (25%) in RPBE. In rev-vdW-DF2, all of them were too strong. RPBE's error is mostly that of NH₃ and two alkanes, which it binds too weakly or not at all. In rev-vdW-DF2, 7 differences between them of over 0.2 eV (0.61 on average) were 25% off, and 100% had the right sign. So rev-vdW-DF2 missed our pass mark (0.2 eV and 25%, with differences under 50% off and 85% right in sign). Trends between faces are barely tested. No measured case had a halogen, a precursor or a large ligand, or was on Mo or a compound."], "members": [{"member": "Ir(100)", "rev-vdW-DF2": -0.05, "r²SCAN+rVV10": -0.24, "optB88-vdW": 0.03, "RPBE": 0.03}, {"member": "Ir(111)", "rev-vdW-DF2": 0.49, "r²SCAN+rVV10": 0.39, "optB88-vdW": 0.57, "RPBE": 0.56}, {"member": "Ir(211)", "rev-vdW-DF2": -0.17, "r²SCAN+rVV10": -0.4, "optB88-vdW": -0.05, "RPBE": -0.05}, {"member": "Mo(110)", "rev-vdW-DF2": 0.13, "r²SCAN+rVV10": -0.01, "optB88-vdW": 0.09, "RPBE": 0.31}, {"member": "Mo(111)", "rev-vdW-DF2": -0.33, "r²SCAN+rVV10": -0.3, "optB88-vdW": -0.38, "RPBE": -0.51}, {"member": "Mo(321)", "rev-vdW-DF2": -0.82, "r²SCAN+rVV10": -0.94, "optB88-vdW": -0.85, "RPBE": -0.87}, {"member": "Pt(111)", "rev-vdW-DF2": 1.01, "r²SCAN+rVV10": 0.9, "optB88-vdW": 1.09, "RPBE": 1.06}, {"member": "Rh(211)", "rev-vdW-DF2": -0.38, "r²SCAN+rVV10": -0.7, "optB88-vdW": -0.18, "RPBE": -0.2}, {"member": "W(110)", "rev-vdW-DF2": 0.14, "r²SCAN+rVV10": 0.08, "optB88-vdW": 0.09, "RPBE": 0.26}], "agreement": {"margin": 0.05, "all methods but RPBE": {"on_each_member's_sign": {"agree": 6, "disagree": 0, "too_close_to_tell": 3}, "on_each_pair's_order": {"agree": 33, "disagree": 2, "too_close_to_tell": 1}}, "all methods": {"on_each_member's_sign": {"agree": 6, "disagree": 0, "too_close_to_tell": 3}, "on_each_pair's_order": {"agree": 33, "disagree": 2, "too_close_to_tell": 1}}, "r²SCAN+rVV10 against rev-vdW-DF2": {"on_each_member's_sign": {"agree": 7, "disagree": 0, "too_close_to_tell": 2}, "on_each_pair's_order": {"agree": 33, "disagree": 1, "too_close_to_tell": 2}, "mean_difference": -0.138, "mean_absolute_difference_as_percent_of_the_mean_size": 36.9, "mean_absolute_difference_in_changes_between_members_as_percent_of_their_mean_size": 19.0}, "optB88-vdW against rev-vdW-DF2": {"on_each_member's_sign": {"agree": 7, "disagree": 0, "too_close_to_tell": 2}, "on_each_pair's_order": {"agree": 34, "disagree": 0, "too_close_to_tell": 2}, "mean_difference": 0.0433, "mean_absolute_difference_as_percent_of_the_mean_size": 20.7, "mean_absolute_difference_in_changes_between_members_as_percent_of_their_mean_size": 16.7}, "RPBE against rev-vdW-DF2": {"on_each_member's_sign": {"agree": 7, "disagree": 0, "too_close_to_tell": 2}, "on_each_pair's_order": {"agree": 34, "disagree": 0, "too_close_to_tell": 2}, "mean_difference": 0.0633, "mean_absolute_difference_as_percent_of_the_mean_size": 29.3, "mean_absolute_difference_in_changes_between_members_as_percent_of_their_mean_size": 20.8}}}, {"quantity": "the barrier, as the rise from the reactants to the highest of them, the top and the products, in eV", "methods_and_checks": ["Plane-wave PAW DFT. rev-vdW-DF2 made the structures and vibrations, from starts that learned potentials proposed, and r²SCAN+rVV10, optB88-vdW and RPBE are single points on those structures. optB88-vdW is close kin to rev-vdW-DF2, so their agreement shows little, and RPBE has no dispersion, so it binds large fragments too weakly. A star marks what is adsorbed. Each fragment is alone in its cell on a clean face, where a film that grows is crowded and rough. Energies are electronic, with no zero-point energy unless they say so. Against 15 barriers of small molecules on Ru, Rh, Ir and NiAl, derived from measurements (three are those of functionals that match molecular beams, one of them RPBE), the mean absolute error was 0.41 eV (46% of the mean size) in rev-vdW-DF2, 0.50 (55%) in r²SCAN+rVV10, 0.35 (39%) in optB88-vdW and 0.16 (18%) in RPBE. On average rev-vdW-DF2 put the 7 from the gas 0.56 eV (77%) too low, the 5 splittings on the surface 0.29 eV (31%) too low and the 3 recombinations 0.28 eV (22%) too high. In rev-vdW-DF2, 29 differences between them of over 0.2 eV (0.87 on average) were 58% off, and 86% had the right sign. So rev-vdW-DF2 missed our pass mark (0.2 eV and 25%, with differences under 50% off and 85% right in sign). RPBE met it. Trends between faces are barely tested. No measured case had a halogen, a precursor or a large ligand, or was on Mo or a silicide."], "members": [{"member": "Ir(100)", "rev-vdW-DF2": 0.72, "r²SCAN+rVV10": 0.62, "optB88-vdW": 0.72, "RPBE": 0.85}, {"member": "Ir(111)", "note": "On the lowest proposed path DFT couldn't converge this step's saddle, so the barrier is only an estimate, which may be too high or too low.", "rev-vdW-DF2": 0.89, "r²SCAN+rVV10": 0.78, "optB88-vdW": 0.96, "RPBE": 1.02}, {"member": "Ir(211)", "rev-vdW-DF2": 0.87, "r²SCAN+rVV10": 0.78, "optB88-vdW": 0.89, "RPBE": 1.03}, {"member": "Mo(110)", "rev-vdW-DF2": 1.14, "r²SCAN+rVV10": 1.16, "optB88-vdW": 1.08, "RPBE": 1.29}, {"member": "Mo(111)", "rev-vdW-DF2": 0.36, "r²SCAN+rVV10": 0.39, "optB88-vdW": 0.35, "RPBE": 0.33}, {"member": "Mo(321)", "rev-vdW-DF2": 0.33, "r²SCAN+rVV10": 0.34, "optB88-vdW": 0.32, "RPBE": 0.33}, {"member": "Rh(211)", "r²SCAN+rVV10": 0.81, "optB88-vdW": 0.92, "RPBE": 1.01}, {"member": "W(110)", "rev-vdW-DF2": 1.07, "r²SCAN+rVV10": 1.11, "optB88-vdW": 1.06, "RPBE": 1.19}]}]}